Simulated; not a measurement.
{"formula": "In4Ti3Br12", "space_group": "Cm", "property": "orbital make-up of the electronic states", "method": {"name": "r²SCAN+U+rVV10 (U = 1.4 eV on Ti), with Löwdin's projections of the states", "program": "our DFT code", "known_error": "In our tests on eleven compounds of Cr to Ni, VASP's U, which acts on other orbitals than our DFT code's, gave the d states 1 to 9 points more of the valence edge, in one made the lowest empty state another band's, and moved the d states' centre up by up to 0.4 eV and the anion's p down by up to 0.6 in the five where those were compared, while another choice of orbitals often changes a share by 10 to 60% of itself."}, "notes": ["Our DFT code projects the states on free atoms' orbitals, made orthogonal by Löwdin's method, and our own script averages over energy, so counts and shares are approximate.", "A shell's centre is the mean energy of the middle 80% of its filled states, over all its element's atoms, and its marks are the means around their 10% and 90% points. Its count includes its share of the bonds, so a formally empty shell has one too.", "Energies are from the valence-band top, and states are counted down to −17 eV. A shell may have gaps between its marks, so its centre is a mean and needn't be a level. Weight in a distant band can pull a mark far out, and the centre too.", "The U lowers the filled states of the shell that it acts on and raises the empty ones, so these figures depend on its size.", "The shares of the highest filled and the lowest empty state are means over any states that are degenerate with them. Those within 0.3 eV can differ, since a flatter band nearby can outweigh that state.", "The rest of the states lies in shells that aren't named, such as most elements' outer s, or in no orbital, as between the atoms. Most metals' empty p shells aren't projected on, so their neighbours' counts and shares take in part of that weight.", "These states are calculated without spin–orbit coupling, which would split Br 4p and In 5p.", "The remaining notes are on the crystal's structure and ground state.", "In our tests on five chlorides and bromides, the gap in r²SCAN with a U was up to 1.5 eV too narrow.", "r²SCAN+U+rVV10 can choose the wrong magnetic order, or give one to a crystal that really has none.", "With a U, an order of the d orbitals can distort a crystal far more than it really does."], "caution": "The crystal's structure or ground state is in some doubt; see the notes after the results.", "values": {"filled_shells": {"In 5s": {"electrons_per_atom": 1.9, "centre_eV": -3.01, "lower_mark_eV": -5.2, "upper_mark_eV": -1.2}, "In 5p": {"electrons_per_atom": 0.8, "centre_eV": null, "lower_mark_eV": null, "upper_mark_eV": -1.4}, "Ti 3d": {"electrons_per_atom": 2.6, "centre_eV": -2.14, "lower_mark_eV": -6.0, "upper_mark_eV": -0.1}, "Br 4p": {"electrons_per_atom": 5.4, "centre_eV": -3.15, "lower_mark_eV": -4.7, "upper_mark_eV": -1.8}}, "shares_within_0.3_eV_of_the_valence_band_top_percent": {"Ti 3d": 79, "Br 4p": 18, "In 5p": 1, "In 5s": 1, "the rest": 1}, "shares_within_0.3_eV_of_the_conduction_band_bottom_percent": {"Ti 3d": 86, "Br 4p": 10, "In 5p": 3, "the rest": 1}, "shares_of_the_highest_filled_state_percent": {"Ti 3d": 78, "Br 4p": 19, "In 5p": 1, "In 5s": 1, "the rest": 1}, "shares_of_the_lowest_empty_state_percent": {"Ti 3d": 84, "Br 4p": 10, "In 5p": 4, "the rest": 2}}, "structure": {"cell": {"a": 12.755, "b": 7.373, "c": 13.015, "beta": 107.67}, "sites": [["In", "2a", 0, 0, 0], ["In", "2a", 0.1678, 0, 0.592], ["In", "2a", 0.3661, 0, 0.2168], ["In", "2a", 0.5978, 0, 0.8242], ["Ti", "2a", 0.6683, 0, 0.1543], ["Ti", "2a", 0.7545, 0, 0.4025], ["Ti", "2a", 0.8483, 0, 0.6638], ["Br", "2a", 0.0516, 0, 0.7786], ["Br", "2a", 0.4691, 0, 0.0314], ["Br", "2a", 0.6409, 0, 0.5419], ["Br", "2a", 0.8754, 0, 0.2713], ["Br", "4b", 0.128, 0.2511, 0.2809], ["Br", "4b", 0.2121, 0.2516, 0.0292], ["Br", "4b", 0.3056, 0.252, 0.7807], ["Br", "4b", 0.3851, 0.2557, 0.5334]], "relaxed_in": "r²SCAN+U+rVV10 (U = 1.4 eV on Ti)", "starting_structure": "a calculated one from the Materials Cloud three-dimensional crystals database, as copied in the data set Massive Atomic Diversity"}, "ground_state": {"method": "r²SCAN+U+rVV10", "program": "our DFT code", "energy_above_hull_meV_per_atom": 3, "magnetic_order": "antiferromagnetic", "kind_of_order_is_decided_in_this_method": false}, "notes_on_the_results": {"notes": ["Part of In 5p lies far down, among the s bands, which pull its lower mark down to −15.4 eV, and can pull its centre too, which comes out at −5.00 eV, so neither is given as a value.", "The remaining notes are on the crystal's structure and ground state.", "The crystal's relaxation began in space group R-3m with 19 atoms in the primitive cell, and didn't keep that symmetry.", "The magnetic order is undecided, since the lowest states are too close to rank with confidence.", "The gap depends on the order: in r²SCAN+U+rVV10 and on the same k-points, another state, with a net moment of 2.0 μB per formula unit, has a gap that is 0.12 eV narrower.", "The electrons with a U may settle in several states, and this is the lowest that a search found in this cell."]}, "run_times": {"this_property": ["Our DFT code, r²SCAN+U+rVV10 single point with density of states (38 atoms, 36 k-points, 200-point k-mesh for the density of states, spin-polarised): 8.9 min on 16 vCPUs (AMD EPYC)."]}}